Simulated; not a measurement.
{"film": "Rh", "face": "Rh(111)", "precursor": "[RhCl(CO)2]2", "co_reactants": ["(CH3)3CNH2"], "about": "A calculated cycle of thermal atomic layer deposition (ALD), in growth on one face of the film itself, so it says nothing of nucleation on another material. Its values are calculated, and use a measurement only where they say so. The precursor and the process may never have been tried, and volatility wasn't calculated. * marks an adsorbed species, (g) a gas and (s) a solid. Formulas show which atoms are joined, and no multiple bonds.", "caveat": "In rev-vdW-DF2's tests of this slab with Cl, CO and an adatom, a finer k-mesh than the energies' moved an energy of adsorption by up to 0.01 eV (0.6%), a wider cell (where the site was the same) by 0.04 eV (2.1%), and more held layers by 0.06 eV (3.0%), where the percentages are of those energies' mean size. The clean slab has no moment in rev-vdW-DF2, but r²SCAN+rVV10 has a magnetic state that is 3 meV an atom lower, which isn't used.", "series": ["Thermal ALD on Rh(111) with (CH3)3CNH2, in which the metal's precursor changes", "Thermal ALD on Rh(111) from [RhCl(CO)2]2, in which the co-reactant changes", "Thermal ALD from [RhCl(CO)2]2 and (CH3)3CNH2, in which the film or its face changes"], "conditions": "[RhCl(CO)2]2 at 10 Pa for 2 s, then (CH3)3CNH2 at 100 Pa for 10 s, each followed by 5 s in vacuum. Single RhCl(CO)2 units are in equilibrium with larger molecules, which are taken to land as such units with no barrier.", "method": {"slab": "The slab was cut from the crystal at rev-vdW-DF2's lattice (a = 3.811 Å), and is 6.6 Å thick, with its lowest 50% of atoms held.", "dft": "Plane-wave PAW DFT in our DFT code. Each adsorbed fragment and each step was calculated alone on a slab about 11 to 14 Å wide. Learned potentials proposed poses and paths, and rev-vdW-DF2 gave the structures and the adsorbates' harmonic vibrations. r²SCAN+rVV10, optB88-vdW and RPBE are single points on those. optB88-vdW is close kin to rev-vdW-DF2, so their agreement shows little. RPBE has no dispersion, and can leave a molecule unbound on those structures, which acts as a false barrier to its landing, so its kinetics means little for bulky precursors.", "network": "The steps were listed by rule: the loss of each ligand, the scissions of small fragments, chosen transfers of H and of ligands, and the ways to volatile products. A step outside that list may be faster. A metal complex or silane that any of our cycles doses is taken only in the pose in which it lands, even where a step makes it on the face. Some have a form that is lower by 0.2 to about 2 eV, so such a step can be far too slow. A larger ligand breaks down only by the one or two routes that a rough search with the learned potential PET-MAD found easiest, and takes H in one order. That choice matters: for one Ru precursor, adding other cycles' carbon fragments cut the growth 7 to 600 times, and the precursor's own deposition thousands of times.", "rates": "Harmonic transition-state theory, on the adsorbates' own modes less a saddle's lowest, with those under 50 cm⁻¹ raised to that, and ideal gases with their full entropy. There's no tunnelling, and equivalent paths count once. Diffusion and a molecule's landing in its adsorbed state are assumed to have no barrier. An atom joins or leaves a solid, with no barrier, as a bare adatom. On a flat face a lone one usually lies well above the solid, so the last ligand may leave more easily at a real step or island. A metal atom can also do so with one of the face's O, as at a kink, and in a further run with one halogen. Either can give etching, which may or may not be real. Where DFT's layers of a compound film's own elements, or of Al or Zn, gather into islands, atoms also pass straight between those and the solids, which can speed etching as well as growth, though a step's values are a lone adatom's. Other atoms first have to leave theirs.", "simulation": "Our own mean-field rate equations, with 15 sites a nm² and nothing fitted to measurements, ran from the clean face for up to 100 cycles. Residues can go on building up for thousands, so even a growth that isn't marked as still changing may later fall, or stop. By-products never return, one with a metal, Si or B but no C or H leaves no faster than its vapour pressure in that functional allows (where it isn't also a reactant, and the calculated solids and 100 Pa of O2 can make it up; RPBE's is often many powers of ten above the others', and can give false etching), and the face keeps its structure. In a cycle, residues stay on top and block the face, and a solid that their chemical potentials favour is only noted. The precursor was also run by itself, on the steps that all its cycles on this face share, and once more with its metal's carbides, nitrides, oxides and phosphides free to grow and one atomic layer of the film within reach. Any carbon of its own can also become graphite, with no barrier, in a third such run, and in no other. In those three its own O, and its N except on a nitride, are crowded as its other fragments are. No other solid has a surface of its own, so the model can miss the growth of an oxide that ends a real window. The cycles ended sooner only where they repeated exactly, or were very slow to integrate. Any others are marked as still changing if their deposit varied by over 5% plus 0.005 atoms a nm² in the last 30, unless they swing. A swing's mean can depend on the time steps. Bare foreign adatoms that are under 1e-20 a site name no solid, unless the face also holds islands of them, or bare carbon chains. A gas whose solids weren't calculated is assumed to have another halide's vapour pressure: RhCl3 takes RhI3's. In rev-vdW-DF2 at 300 °C, 37 pairs of one metal's like chlorides, bromides and iodides, of which at least one was under 100 Pa, differed by a mean 0.8 powers of ten (6% of the free energy of vaporisation), and Mo's and Rh's fluorides by up to 4.", "crowding": "A fragment's binding weakens as in DFT's layers of it, or of one with the same two or more atoms other than H, and steeply beyond the densest, which a small cell can make too sharp for a large ligand. Any other, and NH3, is raised by the layer's spreading pressure times its van der Waals footprint, and if it's volatile by at most its binding. Any attraction in DFT's layers is left out, unless single atoms gather into islands. A gas with a calculated vapour pressure counts as volatile above 1e-4 Pa, a sharp switch that can itself start or stop the growth. Only this cycle's own layers lend their curves, so another cycle on this face may crowd the same fragment differently. A molecule that may lie on top of the layer takes almost no room, so one that evaporates slowly can pile up past a layer. A metal complex's saddle is raised as its reactants are, and any other by the mean of its two sides. There are no hydrogen bonds between unlike species, so NH3 and H2O are hindered too much. In 5678 of our rev-vdW-DF2 calculations of a fragment or a saddle in a layer of another, made after this rule was chosen, the mean rise was 0.52 eV, and 0.80 eV by this rule, whose mean error was 0.50 eV (77% of the rises' mean size). 40% of those layers were of O, CO, Cl or F, and 75% on pure metals. A full layer can jam, since a step's products need their whole size in it, which can give a false lack of growth. Growth can be very sensitive to those sizes: making one residue 7% smaller cut one cycle's a hundredfold, and giving fragments that differ only in H their own sizes, in place of one, moved some onsets by over 200 K, in several functionals alike. The model also assumes that H crowds only H, that bare metal atoms crowd only each other, that a co-reactant's own O, N, halogen, Si, B, Al or Zn species crowd only each other (but for O beside a halide or oxide precursor), and that all the rest crowd each other. In DFT's layers those groups do crowd each other. The assumption stands in for a real layer's defects and for reactions on top of it, so the groups' amounts can add up to more than a real face holds. One further run has a single group. Where a layer was calculated in two cells, and its lone fragment binds more strongly in the wider one than in the narrower, that gain is left out, as is any smaller repulsion."}, "checks_against_measurements": ["This model missed our pass mark against published processes (70% of each outcome right, and temperatures within 50 K, better than guessing their median and 75% in order). So did an earlier version, whose cases guided its changes. It ran at its own doses, on flat faces, and is fitted to no case, but wasn't built blind to any. Growth counted, self-limited or not, at any temperature that the paper tried, unless one foreign solid stayed favoured. The figures are rev-vdW-DF2's. Its new cases are too few for a pass. Of 6 processes that grew the metal, it grew it in 3, but all of those are just old cases with one more dose. In 6 that grew an oxide or a nitride, it grew no metal, but nothing else either. For 7 precursors, its temperatures of decomposition were a mean 219 K from the published ones (42% of the absolute temperature; +162 K with its sign), or 120 K (23%; +40 K) if their carbon can become graphite, against 85 K for guessing their median. Many of the published ones are only upper bounds, and one is disputed. On the old cases, which are no test of the changes, it grew the metal in 19 of the 24 that did (RPBE in 4, and rev-vdW-DF2 in 2 if every adsorbate crowds every other), and wrongly in 3 of the 11 that didn't. It was off by 78 K (16%; +58 K) in 18 lowest reported temperatures of growth, against 47 K for guessing, and by 267 K (50%; +255 K) in 8 of decomposition, or 126 K (24%; +37 K) with graphite, against 86 K. Temperatures outside 50 to 650 °C count as those ends, and without graphite 9 of the 15 precursors didn't decompose below 650 °C. Most of the processes that grew the metal burn the ligands of Ru, Rh or Ir, and none confirms the model's growth from a chloride, or of a silicide or an aluminide.", "Against the tabulated enthalpies of 26 whole reactions of 12 precursors (halides, carbonyls and RuO₄), for each molecule of precursor, the mean absolute error was 1.57 eV (47% of the mean size) in rev-vdW-DF2, 1.59 (47%) in r²SCAN+rVV10, 1.94 (57%) in optB88-vdW and 1.76 (52%) in RPBE. Every one was too far uphill in every method, so the methods' spread doesn't show this error. VASP repeated three of them in all but RPBE, and was a further 0.05 to 0.36 eV uphill (2% to 13% of the error). In rev-vdW-DF2, 93 differences between them of over 0.3 eV (5.1 on average) were 15% off, and 95% had the right sign. So rev-vdW-DF2 missed our pass mark (0.5 eV and 15%). For 3 that burn two precursors' ligands, the mean absolute error was 5.53 eV (8.9% of the mean size) in rev-vdW-DF2, 4.46 (7.1%) in r²SCAN+rVV10, 5.67 (9.1%) in optB88-vdW and 4.88 (7.8%) in RPBE. So rev-vdW-DF2 missed our pass mark (the same).", "Against 15 barriers of small molecules on Ru, Rh, Ir and NiAl, derived from measurements (three are those of functionals that match molecular beams, one of them RPBE), the mean absolute error was 0.41 eV (46% of the mean size) in rev-vdW-DF2, 0.50 (55%) in r²SCAN+rVV10, 0.35 (39%) in optB88-vdW and 0.16 (18%) in RPBE. On average rev-vdW-DF2 put the 7 from the gas 0.56 eV (77%) too low, the 5 splittings on the surface 0.29 eV (31%) too low and the 3 recombinations 0.28 eV (22%) too high. In rev-vdW-DF2, 29 differences between them of over 0.2 eV (0.87 on average) were 58% off, and 86% had the right sign. So rev-vdW-DF2 missed our pass mark (0.2 eV and 25%, with differences under 50% off and 85% right in sign). RPBE met it. Trends between faces are barely tested. No measured case had a halogen, a precursor or a large ligand, or was on Mo or a silicide.", "Against 9 binding energies of H, O and small molecules on Ru, Rh and Ir, derived from measurements, the mean absolute error was 0.33 eV (29% of the mean size) in rev-vdW-DF2, 0.49 (43%) in r²SCAN+rVV10, 0.33 (29%) in optB88-vdW and 0.29 (25%) in RPBE. In rev-vdW-DF2, all of them were too strong. RPBE's error is mostly that of NH₃ and two alkanes, which it binds too weakly or not at all. In rev-vdW-DF2, 7 differences between them of over 0.2 eV (0.61 on average) were 25% off, and 100% had the right sign. So rev-vdW-DF2 missed our pass mark (0.2 eV and 25%, with differences under 50% off and 85% right in sign). Trends between faces are barely tested. No measured case had a halogen, a precursor or a large ligand, or was on Mo or a compound."], "this_network": {"fragments": 94, "steps": {"with a saddle": 143, "with no saddle on their lowest proposed path": 3, "with an estimated top": 2, "dropped, since a fragment of theirs falls apart by itself": 1, "left out for want of a value": 1}, "layers": 17, "left_out": ["NH3* + Cl* → NH2* + HCl*"]}, "how_steps_are_given": "Each functional's list is the reaction energy and the barrier (electronic, in eV), and log10 of the rate constant per second at 200, 300 and 400 °C. All are for the bare face, and count from reactants that lie apart, so crowding changes them. A rate is the constant times each reactant's coverage, and a landing's is for one site at its dose's pressure. The bonds and the prefactor are rev-vdW-DF2's, and the prefactor goes with the electronic barrier at 300 °C. The lists of fastest steps rank only scissions, chosen transfers and desorption, and not additions or most other reverse steps, which may be faster.", "cycle": {"simulation": "rev-vdW-DF2's at 250 °C", "outcome": "unlimited growth", "its last cycle's balance for each Rh atom, to two figures, without traces but with side reactions, which an endless supply of gas can make huge": "RhCl(CO)2(g) → Rh(s) + 0.5 Cl2(g) + 2 CO(g)", "doubt": "For its gases to leave at 250 °C, the model's crowding has to weaken their binding: Cl2's by at least 2.6 eV. On a real face they may stay, or react in another way.", "route": "One closed route along that cycle's net flows, for one unit of Rh. Others run beside it, so its net reaction needn't be the balance. On balance this route takes up no (CH3)3CNH2.", "net": {"reaction": "RhCl(CO)2(g) → Rh(s) + 1/2 Cl2(g) + 2 CO(g)", "electronic energy, and free energy at 200, 300 and 400 °C with each gas at 1 bar, in eV": {"rev-vdW-DF2": [1.33, 0.39, 0.22, 0.04], "r²SCAN+rVV10": [1.46, 0.52, 0.35, 0.18], "optB88-vdW": [1.31, 0.38, 0.2, 0.03], "RPBE": [1.7, 0.77, 0.59, 0.42]}, "agreement": "The functionals agree on the sign at 300 °C, where they differ by up to 0.39 eV, or 115% of its mean size.", "by_other_methods": {"about": "Enthalpy at 298 K, partly from measurement. The gases and the solid's free atoms are in each method, in Gaussians, with rev-vdW-DF2's vibrations. The atoms condense by their elements' measured enthalpies of sublimation (CRC Handbook, 2000), and a compound forms from its elements in rev-vdW-DF2. It has no spin–orbit coupling, whose lowering of a heavy atom would put deposition further downhill. No rate or simulation uses it. Against the tabulated enthalpies of 12 reductions of gaseous halides and oxides by H₂, the mean absolute error was 0.46 eV (20% of the mean size) in ωB97M-V, 0.55 (23%) in ωB97M(2) and 0.35 (15%) in CCSD(T). So ωB97M-V missed our pass mark (0.5 eV and 15%). On the 26 reactions by which the slabs' methods were checked, the mean absolute error was 0.72 eV (21% of the mean size) in ωB97M-V, 0.85 (25%) in ωB97M(2) and 0.32 (9.4%) in CCSD(T). On the 3 that burn ligands, the mean absolute error was 1.68 eV (2.7% of the mean size) in ωB97M-V, 1.68 (2.7%) in ωB97M(2) and 0.32 (2.1%) in CCSD(T) (on the 1 that gave a value). No scored case had Rh or Ir.", "enthalpy_at_25_°C_eV": {"CCSD(T)": 0.54, "ωB97M-V": 0.2, "ωB97M(2)": 0.73}}}, "doses": [{"dose": "[RhCl(CO)2]2", "sum": "RhCl(CO)2(g) → Rh(s) + 1/2 Cl2(g) + 2 CO(g)", "steps": [{"step": "RhCl(CO)2(g) → RhCl(CO)2*", "rev-vdW-DF2": [-3.58, 0.0, -1.6, 0.5, 2.0], "r²SCAN+rVV10": [-4.14, 0.0, -2.8, -0.5, 1.1], "optB88-vdW": [-3.53, 0.0, -1.8, 0.4, 1.8], "RPBE": [-1.92, 0.0, 1.5, 3.0, 3.6]}, {"step": "RhCl(CO)2* → RhCl(CO)* + CO*", "rev-vdW-DF2": [-0.39, 0.29, 10.1, 10.6, 11.0], "r²SCAN+rVV10": [-0.37, 0.31, 9.8, 10.4, 10.8], "optB88-vdW": [-0.37, 0.27, 10.2, 10.7, 11.1], "RPBE": [-0.46, 0.26, 10.4, 10.9, 11.2], "bonds_at_the_saddle": "Rh–C 2.51 Å", "log10_prefactor": 13.1}, {"step": "RhCl(CO)* → RhCl* + CO*", "rev-vdW-DF2": [0.47, 0.49, 7.5, 8.4, 9.0], "r²SCAN+rVV10": [0.51, 0.51, 7.3, 8.2, 8.9], "optB88-vdW": [0.5, 0.53, 7.1, 8.1, 8.7], "RPBE": [0.54, 0.63, 6.1, 7.2, 8.0], "bonds_at_the_saddle": "Rh–O 2.75 Å", "log10_prefactor": 12.7}, {"step": "RhCl* → Rh* + Cl*", "rev-vdW-DF2": [-0.02, 0.23, 10.1, 10.5, 10.8], "r²SCAN+rVV10": [-0.03, 0.24, 10.0, 10.4, 10.8], "optB88-vdW": [0.03, 0.26, 9.7, 10.2, 10.6], "RPBE": [0.07, 0.32, 9.2, 9.7, 10.2], "bonds_at_the_saddle": "Rh–Cl 2.86 Å", "log10_prefactor": 12.5}, {"step": "CO* → CO(g)", "times": "2", "rev-vdW-DF2": [2.1, 2.1, -5.7, -1.9, 0.7], "r²SCAN+rVV10": [2.3, 2.3, -7.8, -3.7, -0.8], "optB88-vdW": [2.0, 2.0, -4.6, -1.0, 1.5], "RPBE": [1.58, 1.58, -0.2, 2.7, 4.6], "log10_prefactor": 16.6}, {"step": "2 Cl* → Cl2(g)", "times": "1/2", "note": "No minimum was found for Cl2*, whose pieces stand for it.", "rev-vdW-DF2": [4.38, 4.38, -30.0, -22.0, -16.4], "r²SCAN+rVV10": [5.01, 5.01, -36.7, -27.6, -21.2], "optB88-vdW": [4.31, 4.31, -29.2, -21.4, -15.9], "RPBE": [3.31, 3.31, -18.7, -12.7, -8.5], "log10_prefactor": 16.4}, {"step": "Rh* → Rh(s)", "reaction_energy_eV": {"rev-vdW-DF2": -1.55, "r²SCAN+rVV10": -1.62, "optB88-vdW": -1.47, "RPBE": -1.36}}]}]}, "competing_reactions": {"fastest_steps_of_each_reactant_and_ligand": {"RhCl(CO)2*": [{"step": "RhCl(CO)2* → RhCl(CO)* + CO*", "values": "as above"}, {"step": "RhCl(CO)2* → Rh(CO)2* + Cl*", "rev-vdW-DF2": [-0.25, 0.23, 10.1, 10.5, 10.8], "r²SCAN+rVV10": [-0.31, 0.25, 9.9, 10.3, 10.7], "optB88-vdW": [-0.15, 0.24, 10.1, 10.5, 10.8], "RPBE": [-0.09, 0.19, 10.5, 10.9, 11.1], "bonds_at_the_saddle": "Rh–Cl 3.29 Å", "log10_prefactor": 12.6}, {"step": "RhCl(CO)2* + H* → Rh(CO)2* + HCl*", "note": "Its lowest proposed path only rose, with no saddle, so the barrier is a lower bound for that path.", "rev-vdW-DF2": [1.27, 0.7], "r²SCAN+rVV10": [1.42, 1.99, -5.5, -1.8, 0.8], "optB88-vdW": [1.28, 1.62, -1.6, 1.5, 3.6], "RPBE": [1.2, 1.36, 1.2, 3.8, 5.5], "log10_prefactor": 15.7}, {"step": "RhCl(CO)2* → RhCl(CO)2(g)", "rev-vdW-DF2": [3.58, 3.58, -19.3, -12.8, -8.3], "r²SCAN+rVV10": [4.14, 4.14, -25.3, -17.7, -12.5], "optB88-vdW": [3.53, 3.53, -18.9, -12.4, -8.0], "RPBE": [1.92, 1.92, -1.7, 1.7, 4.1], "log10_prefactor": 18.6}], "(CH3)3CNH2*": [{"step": "(CH3)3CNH2* → CH3C(CH2)(CH3)NH2* + H*", "rev-vdW-DF2": [-0.02, 0.64, 6.9, 7.9, 8.6], "r²SCAN+rVV10": [-0.12, 0.6, 7.3, 8.2, 8.9], "optB88-vdW": [0.07, 0.75, 5.7, 6.9, 7.7], "RPBE": [0.28, 0.92, 4.0, 5.5, 6.5], "bonds_at_the_saddle": "C–H 1.52 Å", "log10_prefactor": 13.5}, {"step": "(CH3)3CNH2* → (CH3)3CNH2(g)", "rev-vdW-DF2": [1.44, 1.44, 5.0, 6.7], "r²SCAN+rVV10": [1.67, 1.67, 0.0, 3.0, 5.0], "optB88-vdW": [1.51, 1.51, 1.7, 4.4, 6.2], "RPBE": [0.32, 0.32, 13.0, 13.1, 13.1], "log10_prefactor": 17.6}], "CO*": [{"step": "CO* → CO(g)", "values": "as above"}, {"step": "CO* → C* + O*", "rev-vdW-DF2": [0.96, 2.8, -16.9, -11.8, -8.2], "r²SCAN+rVV10": [0.79, 2.83, -17.2, -12.1, -8.4], "optB88-vdW": [1.0, 2.84, -17.4, -12.2, -8.5], "RPBE": [1.24, 3.04, -19.5, -13.9, -10.0], "bonds_at_the_saddle": "C–O 1.86 Å", "log10_prefactor": 12.8}]}, "the_precursor_alone": {"about": "One dose and purge of the precursor on the clean face at 400 °C, in rev-vdW-DF2's simulation.", "gases_given_off_less_taken_up_per_nm2": {"CO(g)": 460, "RhCl(CO)2(g)": -220, "Cl2(g)": 110, "[RhCl(CO)2]2(g)": -4.0, "Cl(g)": 0.0063}, "left_on_each_nm2": {"Cl*": 7.1}, "doubt": "For its gases to leave at 400 °C, the model's crowding has to weaken their binding: Cl2's by at least 2.1 eV. On a real face they may stay, or react in another way.", "one_of_its_routes": "RhCl(CO)2(g) → Rh(s) + 1/2 Cl2(g) + 2 CO(g)", "steps": [{"step": "RhCl(CO)2(g) → RhCl(CO)2*", "values": "as above"}, {"step": "RhCl(CO)2* → RhCl(CO)* + CO*", "values": "as above"}, {"step": "RhCl(CO)* → RhCl* + CO*", "values": "as above"}, {"step": "RhCl* → Rh* + Cl*", "values": "as above"}, {"step": "CO* → CO(g)", "times": "2", "values": "as above"}, {"step": "2 Cl* → Cl2(g)", "times": "1/2", "values": "as above"}, {"step": "Rh* → Rh(s)", "values": "as above"}]}, "by_thermodynamics": {"about": "Each reactant's most favourable overall reaction by itself or with the film, whatever its rate, among the calculated solids and this network's gases, by rev-vdW-DF2's free energy at 300 °C.", "[RhCl(CO)2]2": {"reaction": "[RhCl(CO)2]2(g) → 2 Rh(s) + 2 C(s) + 2 CO2(g) + Cl2(g)", "electronic energy, and free energy at 200, 300 and 400 °C with each gas at 1 bar, in eV": {"rev-vdW-DF2": [-0.03, -0.9, -1.07, -1.24], "r²SCAN+rVV10": [0.23, -0.64, -0.81, -0.98], "optB88-vdW": [0.19, -0.68, -0.85, -1.02], "RPBE": [0.94, 0.07, -0.1, -0.27]}, "agreement": "The functionals agree on the sign at 300 °C, where they differ by up to 0.97 eV, or 137% of its mean size."}, "(CH3)3CNH2": {"reaction": "(CH3)3CNH2(g) → 5/4 C(s) + 1/2 N2(g) + 11/4 CH4(g)", "electronic energy, and free energy at 200, 300 and 400 °C with each gas at 1 bar, in eV": {"rev-vdW-DF2": [-0.53, -2.19, -2.48, -2.77], "r²SCAN+rVV10": [-0.49, -2.15, -2.44, -2.73], "optB88-vdW": [-0.62, -2.29, -2.58, -2.87], "RPBE": [-0.92, -2.58, -2.88, -3.17]}, "agreement": "The functionals agree on the sign at 300 °C, where they differ by up to 0.44 eV, or 17% of its mean size."}}, "decomposition_in_the_gas": {"method": "Single points in Gaussian bases in our DFT code, on PBE0-D3(BJ) structures, for the single steps that a search with the learned potential OrbMol-v2 found likeliest. Saddles have transition-state theory's rates, and bonds that break without one a ceiling, from rejoining at every collision. The rates are for 10 Pa of the vapour in 100 Pa of N2, and are forward ones alone, so less is lost where the products rejoin. Surfaces, chains and routes of several steps aren't counted, and can be far faster. Against 5 measured rates of silanes' and aluminium alkyls' eliminations at high pressure, the rates were off by a mean factor of 18.1 in ωB97M-V, 19.8 in PBE0-D3(BJ) and 86.0 in r²SCAN-D4. As free-energy barriers, in ωB97M-V, 8 differences between them of over 0.2 eV (0.68 on average) were 29% off, and 100% had the right sign. So ωB97M-V missed our pass mark (tenfold, with differences under 50% off and 85% right in sign). No transition metal's rate was checked, nor the slowing at low pressure. These rates aren't in the simulation.", "[RhCl(CO)2]2": {"fastest_at_400_°C": "Rh2Cl2(CO)4 → Rh2Cl2(CO)3 + CO", "log10 of a ceiling on the calculated channels' forward rate per second at 200, 300 and 400 °C": {"ωB97M-V": [-3.2, 0.6, 3.3], "PBE0-D3(BJ)": [-6.4, -2.0, 1.1], "r²SCAN-D4": [-8.6, -3.8, -0.5], "ωB97M(2)": [-6.1, -1.8, 1.2]}, "notes_on_the_results": {"doubts": ["The splitting of Rh2Cl2(CO)4 isn't counted as decomposition. In ωB97M-V, under 0.1% of the formula units in 10 Pa are single RhCl(CO)2 at 100 °C, and 0.156% at 400 °C. The total lacks their reactions with each other, and the oligomers' own channels, but for a neutral ligand's loss."]}}, "(CH3)3CNH2": {"fastest_at_400_°C": "(CH3)3CNH2 → CH3C(CH3)NH2 + CH3", "log10 of a ceiling on the calculated channels' forward rate per second at 200, 300 and 400 °C": {"ωB97M-V": [-17.9, -11.6, -7.0], "PBE0-D3(BJ)": [-16.1, -9.9, -5.6], "r²SCAN-D4": [-13.8, -7.9, -3.9], "ωB97M(2)": [-18.6, -12.3, -7.6], "CCSD(T)": [-18.3, -11.8, -7.1]}}}}, "simulated_growth": {"about": "Simulated every 25 °C. Growth is the metal's atoms a nm² in the last cycle, and counts from 0.15. It's unlimited, as in chemical vapour deposition, if it's over 30 or if a dose of the precursor by itself still deposits over a quarter as much after 200 to 1,900 s of it, on the shared steps, which lack any traps or routes that this cycle's add. That deposit may then still be changing, by tenfold or more. What one reactant deposits otherwise is named at about that share, and etching is a net loss of the metal. Such rates assume an endless supply of gas. Self-limited growth needn't be saturated, since the cycle may clear the residues that stop a reactant by itself. A window is where growth is self-limited, the metal's share of the deposit is within 9 at.% of the film's, the precursor doesn't go on depositing with its residues, and no foreign solid is named. One is named only if it's favoured at the end of every dose (in unlimited growth, of the precursor's), among the elements and the incomplete set of compounds, nearly all binary, that were calculated. The face also has to hold over one atom a nm² of each of its foreign elements, even if only in whole ligands, so a solid may be favoured within a window too. Of several, the one that gains most for each of its atoms is named, though another may be more stable. All four functionals put every checked deposition from a halide, a carbonyl or RuO4 too far uphill, by about half of its enthalpy's mean size, so a lack of growth, or etching, may be false even where they agree.", "doubt": "The precursor's carbon has no sink in the model's main runs, so any that stays shuts the face, and limits the growth by assumption. A lack of deposition by the precursor alone, or a window's upper end, is therefore no sign that it's stable. In the other limit, if its carbon can also become graphite with no barrier, which may be too easy, the precursor alone first goes on depositing at 250 °C in rev-vdW-DF2. Only bare C atoms and chains become graphite, so any other fragments can jam the face, and delay that by over 100 K. RhCl3 (which is assumed to be as volatile as RhI3) leaves as fast as its vapour pressure in the model allows at 475 to 650 °C in rev-vdW-DF2; 550 to 650 °C in r²SCAN+rVV10; 525 to 650 °C in optB88-vdW. That rate is an upper bound, and the pressure can be several powers of ten off, so any etching, onset or end of growth there is unsure. At 250 °C in rev-vdW-DF2; 300 to 325 °C in r²SCAN+rVV10; 250 to 275 °C in optB88-vdW the face grows under a layer of RhCl3*, whose volatility is assumed and whose size is rough, so that growth may be false.", "rev-vdW-DF2": {"outcomes": {"50 to 100 °C": "no growth of Rh, with solid C favoured", "125 to 225 °C": "no growth of Rh", "250 to 350 °C": "unlimited growth", "375 to 650 °C": "unlimited growth, with solid C favoured"}, "°C": [100, 150, 200, 250, 300, 350, 400], "Rh in a cycle": [0, 0, 0.013, 0.46, 4.2, 28, 91], "Rh from the precursor alone, with no sink for its carbon": [0.021, 0, 0.0092, 0.24, 3.5, 29, 220], "Rh from the precursor alone, if its residues can form solids, and its carbon graphite, with no barrier": [0.021, 0, 0.0092, 0.24, 3.5, 29, 220], "still_changing_in_the_last_cycle": "100 and 425 to 450 °C", "C left in broken ligands by its first dose": [0, 0, 0, 0, 0, 0, 0], "at_225_°C_where_the_cycles_give_no_growth": {"left_on_each_nm2": {"RhCl3*": 2.2, "Cl*": 1.6}, "most_limiting_step": "2 Cl* → Cl2(g), in the dose and purge of [RhCl(CO)2]2. Its barrier on the bare face is 4.38 eV. Made ten times faster both ways, it raises the growth a few cycles later from 0.084 to 0.19, the most of 4 tried that pile up no residue. Over the last 20 of 200 more cycles the mean growth is 0.19 with that haste, and 0.084 without."}}, "r²SCAN+rVV10": {"outcomes": {"50 to 125 °C": "no growth of Rh, with solid C favoured", "150 to 275 °C": "no growth of Rh", "300 to 400 °C": "unlimited growth", "425 to 650 °C": "unlimited growth, with solid C favoured"}, "°C": [100, 150, 200, 250, 300, 350, 400], "Rh in a cycle": [0, 0, 0, 0.013, 0.33, 3.1, 14], "Rh from the precursor alone, with no sink for its carbon": [0.019, 0, 0, 0.009, 0.17, 2.2, 15], "Rh from the precursor alone, if its residues can form solids, and its carbon graphite, with no barrier": [0.019, 0, 0, 0.009, 0.17, 2.2, 15], "still_changing_in_the_last_cycle": "125 and 450 to 500 °C", "earlier_cycles_that_did_grow_where_the_last_doesn't,_if_ten_or_more": {"150 °C": 10}, "C left in broken ligands by its first dose": [0, 0, 0, 0, 0, 0, 0], "at_275_°C_where_the_cycles_give_no_growth": {"left_on_each_nm2": {"RhCl3*": 2.2, "Cl*": 1.5}, "most_limiting_step": "2 Cl* → Cl2(g), in the dose and purge of [RhCl(CO)2]2. Its barrier on the bare face is 5.01 eV. Made ten times faster both ways, it raises the growth a few cycles later from 0.072 to 0.16, the most of 4 tried that pile up no residue. Over the last 20 of 200 more cycles the mean growth is 0.16 with that haste, and 0.072 without."}}, "optB88-vdW": {"outcomes": {"50 to 125 °C": "no growth of Rh, with solid C favoured", "150 to 225 °C": "no growth of Rh", "250 to 350 °C": "unlimited growth", "375 to 650 °C": "unlimited growth, with solid C favoured"}, "°C": [100, 150, 200, 250, 300, 350, 400], "Rh in a cycle": [0, 0, 0.0098, 0.35, 3.6, 21, 74], "Rh from the precursor alone, with no sink for its carbon": [0, 0, 0.006, 0.18, 2.6, 22, 160], "Rh from the precursor alone, if its residues can form solids, and its carbon graphite, with no barrier": [0, 0, 0.006, 0.18, 2.6, 22, 160], "still_changing_in_the_last_cycle": "425 to 450 °C", "C left in broken ligands by its first dose": [0, 0, 0, 0, 0, 0, 0], "at_225_°C_where_the_cycles_give_no_growth": {"left_on_each_nm2": {"Cl*": 0.8}, "most_limiting_step": "2 Cl* → Cl2(g), in the dose and purge of [RhCl(CO)2]2. Its barrier on the bare face is 4.31 eV. Made ten times faster both ways, it raises the growth a few cycles later from 0.064 to 0.14, the most of 4 tried that pile up no residue. Over the last 20 of 200 more cycles the mean growth is 0.14 with that haste, and 0.064 without."}}, "RPBE": {"outcomes": {"50 to 125 °C": "no growth of Rh", "150 to 500 °C": "unlimited growth", "525 to 650 °C": "unlimited growth, with solid C favoured"}, "°C": [100, 150, 200, 250, 300, 350, 400], "Rh in a cycle": [0, 0.19, 6.5, 89, 540, 1700, 2500], "Rh from the precursor alone, with no sink for its carbon": [0.0086, 0.23, 6.5, 89, 540, 1700, 2500], "Rh from the precursor alone, if its residues can form solids, and its carbon graphite, with no barrier": [0.0086, 0.23, 6.5, 89, 540, 1700, 2500], "still_changing_in_the_last_cycle": "50 and 550 to 600 °C", "C left in broken ligands by its first dose": [0, 0, 0, 0, 0, 0, 0], "at_125_°C_where_the_cycles_give_no_growth": {"left_on_each_nm2": {"Cl*": 4.4, "RhCl3*": 1.1}, "most_limiting_step": "RhCl3* → RhCl3(g), in the dose and purge of (CH3)3CNH2. Its barrier on the bare face is 3.10 eV. Made ten times faster both ways, it raises the growth a few cycles later from 0.041 to 0.078, the most of 3 tried that pile up no residue. Over the last 20 of 200 more cycles the mean growth is 0.073 with that haste, and 0.041 without. The gas's vapour pressure may be what limits it."}}, "rev-vdW-DF2, if every adsorbate crowds every other": {"50 °C": "no growth of Rh", "75 °C": "no growth of Rh, with solid C favoured", "100 to 225 °C": "no growth of Rh", "250 to 400 °C": "unlimited growth", "425 to 650 °C": "unlimited growth, with solid C favoured"}, "rev-vdW-DF2, if a metal atom can join or leave the film with one halogen, as at a kink": {"50 to 75 °C": "no growth of Rh, with solid C favoured", "100 to 200 °C": "no growth of Rh", "225 to 350 °C": "unlimited growth", "375 to 650 °C": "unlimited growth, with solid C favoured"}}, "one_simulated_cycle": {"about": "Cycle 40 of rev-vdW-DF2's simulation at 250 °C, on each nm². Only the largest amounts are given.", "doses": [{"dose": "[RhCl(CO)2]2", "gases_given_off_less_taken_up": {"CO(g)": 0.92, "RhCl(CO)2(g)": -0.46, "Cl2(g)": 0.19}, "left_after_its_purge": {"RhCl3*": 2.1, "Cl*": 1.8}}, {"dose": "(CH3)3CNH2", "gases_given_off_less_taken_up": {"Cl2(g)": 0.035}, "left_after_its_purge": {"Cl*": 2.7, "RhCl3*": 1.8}}]}, "simulated_window_up_to_400_°C": {"rev-vdW-DF2": "none", "r²SCAN+rVV10": "none", "optB88-vdW": "none", "RPBE": "none", "agreement": "No functional has one.", "rev-vdW-DF2, if every adsorbate crowds every other": "none", "rev-vdW-DF2, if the steps whose tops weren't found have no barrier": "none", "rev-vdW-DF2, if a metal atom can join or leave the film with one halogen, as at a kink": "none"}}